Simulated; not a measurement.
{"formula": "Pd2CuBi", "space_group": "P4/mmm", "property": "Bader charges", "method": {"name": "r²SCAN, with Bader's analysis of the density", "program": "our DFT code", "known_error": "In our tests on over 100 crystals, our DFT code's and VASP's mean charges of an element differed by 0.01 e in the median, and by about 0.3 e at most, in perchlorates, where our DFT code's match a calculation with all the electrons."}, "notes": ["A Bader charge is not an oxidation state: in a salt it's usually smaller, and in an alloy it also counts how the atoms share the space.", "Our own script averages the atoms' charges, and gives any maximum of the density on a bond between two like atoms of a non-metal or metalloid to those atoms.", "Electrons between the atoms, as in an electride, count as an atom's unless the density has a maximum there.", "The values leave out spin–orbit coupling."], "values": {"mean_charges_e": {"Pd": -0.33, "Cu": 0.21, "Bi": 0.44}, "mean_basin_volumes_Å3": {"Pd": 17.5, "Cu": 12.3, "Bi": 20.8}}, "structure": {"cell": {"a": 3.239, "c": 6.492}, "sites": [["Pd", "2g", 0, 0, 0.2124], ["Cu", "1c", 0.5, 0.5, 0], ["Bi", "1d", 0.5, 0.5, 0.5]], "relaxed_in": "r²SCAN", "starting_structure": "a calculated one from the Alexandria database"}, "ground_state": {"method": "r²SCAN", "program": "our DFT code", "energy_above_hull_meV_per_atom": 135, "magnetic_order": "none"}, "run_times": {"this_property": ["Our DFT code, r²SCAN single point with Bader charges (4 atoms, 3,150 k-points): 27 s on 4 vCPUs (Intel Xeon)."]}}